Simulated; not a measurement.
{"formula": "PbHfO3", "space_group": "Pbam", "property": "band gap under pressure", "method": {"name": "r²SCAN, from cells of slightly less and more volume with the shape and atoms relaxed, at 0 K", "program": "dft", "known_error": "In our tests of r²SCAN on nine mostly stiff crystals without moments, the gap's dE/d ln V was on average 1.0 eV from the measured one and its dE/dP 7 meV per GPa, though a soft crystal's error per GPa can be many times that."}, "notes": ["The slopes leave out spin–orbit coupling, which can change them.", "The remaining notes are on the crystal's structure and ground state.", "The gap in r²SCAN is typically 20 to 30% too narrow, by our tests.", "With spin–orbit coupling a gap in r²SCAN is usually too narrow, so it needn't be nearer the real one than the gap without."], "caution": "The crystal's structure or ground state is in some doubt; see the notes after the results.", "values": {"gap_slope_with_pressure_meV_per_GPa": -36.7, "gap_slope_with_log_volume_eV": 4.86, "least_direct_gap_slope_with_log_volume_eV": 4.86, "hydrostatic_bulk_modulus_GPa": 133}, "measured": ["Measured: bulk modulus 142 GPa (orthorhombic perovskite)."], "structure": {"cell": {"a": 5.87, "b": 11.733, "c": 8.186}, "sites": [["Pb", "4g", 0.2061, 0.1301, 0], ["Pb", "4h", 0.1999, 0.1243, 0.5], ["Hf", "8i", 0.2413, 0.3761, 0.2504], ["O", "4e", 0, 0, 0.2928], ["O", "4f", 0, 0.5, 0.2685], ["O", "4g", 0.2039, 0.9018, 0], ["O", "4h", 0.2273, 0.8465, 0.5], ["O", "8i", 0.0285, 0.2394, 0.2221]], "relaxed_in": "r²SCAN", "starting_structure": "a measured one from the Crystallography Open Database"}, "ground_state": {"method": "r²SCAN", "program": "dft", "energy_above_hull_meV_per_atom": 19, "band_gap_eV": 3.24, "band_gap_with_spin_orbit_eV": 2.92, "magnetic_order": "none"}, "notes_on_the_results": {"notes": ["With 2% less and more volume (steps of 0.02 in ln V), and the shape and atoms relaxed, the pressure changes by +2.84 and −2.47 GPa, which is a bulk modulus of 133 GPa. Each 1% of volume changes a by 0.47%, b by 0.23% and c by 0.30%.", "The r²SCAN gap changes by −93 meV when squeezed and by +101 meV when stretched, so dE/d ln V is 4.86 eV and dE/dP is −36.7 meV per GPa.", "The gap stays direct, so the least direct gap has nearly the same slope.", "The remaining notes are on the crystal's structure and ground state.", "The ground state's band edges weren't searched for again with spin–orbit coupling, so its gap with that may be too wide."]}, "run_times": {"this_property": ["r²SCAN relaxation in a fixed cell, 6 runs (40 atoms, 80 k-points): from 47 s (4 steps) to 2.1 min (6 steps) on 16 vCPUs, summing to 8.9 min.", "r²SCAN single point with band energies, 3 runs (40 atoms, 16 k-points, bands at 33 k-points): 25 to 30 s each on 16 vCPUs (Intel Xeon), summing to 81 s.", "Together these used 2.7 vCPU-hours."]}}